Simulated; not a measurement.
{"formula": "ZrPtPb", "space_group": "F-43m", "property": "relaxed structure and formation energy", "method": {"name": "r²SCAN", "program": "our DFT code", "known_error": "On alloys and other crystals with few anions or none in our tests, it missed measured formation enthalpies by 0.05 eV per atom and volumes by 1.5% on average. Its competing phases and elements may have used any of our builds. Put on one zero, their energies agreed within 0.13 meV per atom in nine of ten, but about one magnetic run in fifty ended in another state."}, "notes": ["A learned potential took the relaxation's first steps, and DFT finished it. No distortion of lower symmetry was looked for, except any that an order of spins or orbitals brings, so the crystal may be unstable against one.", "The values with spin–orbit coupling rest on a further run, with no atom moved. All the others leave it out. In our tests on six compounds, our DFT code and VASP differed by 0.01 eV per atom on average in the coupling's effect on the formation energy.", "The hull is built from a list of measured and predicted phases of these elements, in the same method. Most of those were relaxed by a learned potential and then loosely by DFT, which in a few left the potential's cell as it was.", "In our tests the cohesive energies of 22 transition metals missed by 0.4 eV per atom on average, and a compound carries its elements' errors in proportion.", "Without spin–orbit coupling, which lowers free atoms of Tl, Pb, Bi and Po, the cohesive energy is too high.", "The formation energy is relative to ω-Zr (lower in r²SCAN than its usual form), fcc Pt and fcc Pb.", "Our list of phases has no other structure of this formula, so none was compared.", "In an intermetallic compound, boride, carbide or silicide of a transition metal, the gap in r²SCAN can be too wide as well as too narrow.", "With spin–orbit coupling a gap in r²SCAN is usually too narrow, so it needn't be nearer the real one than the gap without."], "values": {"formation_energy_eV_per_atom": -0.885, "energy_above_hull_meV_per_atom": 0, "cohesive_energy_eV_per_atom": 5.61, "band_gap_eV": 0.95, "gap_is_direct": false, "least_direct_gap_eV": 1.69, "density_g_per_cm3": 12.14, "volume_Å3_per_atom": 22.51, "magnetic_order": "none", "formation_energy_with_spin_orbit_eV_per_atom": -0.871, "band_gap_with_spin_orbit_eV": 0.81, "least_direct_gap_with_spin_orbit_eV": 1.58, "dimensions_of_bonding": 3, "is_polar": false, "nearest_neighbours_Å": {"Pt–Pb": 2.8, "Zr–Pt": 2.8}, "neighbours": {"Zr": "4 Pt at 2.80 Å and 6 Pb at 3.23 Å", "Pt": "4 Zr at 2.80 Å and 4 Pb at 2.80 Å", "Pb": "4 Pt at 2.80 Å and 6 Zr at 3.23 Å"}, "lowest_mixture_of_other_formulas": [{"formula": "ZrPt", "space_group": "Cmcm", "share_of_atoms": 0.667, "formation_energy_eV_per_atom": -1.207, "structure_is_from": "the Materials Project"}, {"formula": "Pb", "share_of_atoms": 0.333}], "energy_above_that_mixture_meV_per_atom": -80}, "structure": {"cell": {"a": 6.464}, "sites": [["Zr", "4a", 0, 0, 0], ["Pt", "4c", 0.25, 0.25, 0.25], ["Pb", "4b", 0.5, 0.5, 0.5]], "relaxed_in": "r²SCAN", "before_relaxation": {"source": "a calculated one from the Alexandria database", "space_group": "F-43m", "cell": {"a": 6.505}, "sites": [["Zr", "4a", 0, 0, 0], ["Pt", "4c", 0.25, 0.25, 0.25], ["Pb", "4b", 0.5, 0.5, 0.5]]}}, "notes_on_the_results": {"notes": ["The relaxed crystal is itself among the listed phases, one built by analogy with a form of ZrPtSn.", "No moments survive from a start with parallel spins.", "The band gap is indirect, from Γ to X. The least direct gap lies at Γ."]}, "run_times": {"relaxation_and_ground_state": ["The learned potential PET-MAD, first guess at the structure, which DFT may not use (3 atoms): 19 s on 4 vCPUs (Intel Xeon).", "Our DFT code, r²SCAN single point, 3 runs (3 atoms): from 3 s (5×5×5 k-mesh, spin-polarised) to 5 s (6×6×6 k-mesh) on 4 vCPUs (AMD EPYC), summing to 13 s.", "Our DFT code, r²SCAN relaxation (3 atoms, 5×5×5 k-mesh, 3 steps): 5 s on 4 vCPUs (AMD EPYC).", "Our DFT code, r²SCAN single point with band energies, 2 runs (3 atoms, 7×7×7 k-mesh): 3 s (bands at 5 k-points) and 8 s (bands at 72 k-points) on 4 vCPUs (AMD EPYC).", "Our DFT code, r²SCAN+SOC single point with band energies, 2 runs (3 atoms, 6×6×6 k-mesh): 9 s (bands at 9 k-points) and 12 s (with a search for the band edges over many further k-points) on 4 vCPUs (AMD EPYC).", "Together these used 4.6 vCPU-minutes."]}}